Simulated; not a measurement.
{"subject": "A step of wet etching: the Si–C bond of SiF₃–CH₂Si(OH)₃, attacked in water by HF, with 3 further water molecules", "context": "The cluster is a free molecule that stands for one site of SiC or SiCO, with no lattice to hold it. The etchant is met in dilute HF. Clusters and etchants are crossed systematically, so this needn't be a workable etch, and one step's rate isn't a film's etch rate.", "cluster_smiles": "O[Si](O)(O)[CH2:2][Si:1](F)(F)F", "etchant_smiles": "[FH:3]", "numbered_atoms": "1 is the centre, 2 leaves it, and 3 or an atom like it attacks. Protons on N, O, S and halogens are free to move, so the names are of the starting forms.", "total_charge": 0, "method": {"search": "A learned potential (OrbMol-v2), with a correction for the solvent that we fitted to DFT, searched at random for the complexes, intermediates and saddles, with protons passing directly or by way of the other molecules. It kept only paths on which the named etchant breaks the named bond, though a water may bind the centre too, and which leave the cluster's other bonds whole. So an attack by another of the molecules, on another bond or on a capping group may be faster. Most of that search ran on a quicker network that we taught to copy the potential, which then refined the lowest. All structures are closed shells, so no path by way of radicals, or of the solid's own electrons and holes, was searched.", "structures_and_vibrations": "B3LYP-D4 in PySCF, in a C-PCM continuum of water with SMD's radii (but at least 2 Å for metals), then converged the lowest candidates, followed each saddle downhill to both its ends by relaxations in short steps, and gave the vibrations, by differences of its forces. Its basis is def2-SVP on H to F, and def2-TZVP on heavier atoms without the main groups' f functions, with diffuse functions on N, chalcogens and halogens. Every structure, vibration and energy here is from DFT or beyond. ", "energies": "Final energies are single points by PySCF, in the def2-TZVPD basis with density fitting, in SMD's continuum of water at 25 °C, with SMD18's radii for Br and I and at least 2 Å for each metal. Elements past Kr have def2's scalar-relativistic core potentials, and there is no other relativity, no spin–orbit coupling and no counterpoise correction. The second continuum is C-PCM, with 1.2 times the van der Waals radii (1.32 Å for H, and at least 2.4 Å for metals) and no surface tensions. The values in a vacuum are on the same structures. There most ions with two or more negative charges don't bind their last electrons, which only the basis holds in. CCSD(T) is a composite estimate of its basis limit in a vacuum, with ωB97M-V's solvation energy added: Hartree–Fock in quadruple zeta, MP2's correlation extrapolated from triple and quadruple zeta (both by PySCF), and Psi4's DLPNO-CCSD(T) less its local MP2 in triple zeta, with its normal cut-offs, but for a tight one on pairs and looser ones on triples. The bases are jun-cc-pV(n+d)Z for H, B to F and Al to Cl, cc-pwCVnZ for the d block, and aug-cc-pwCVnZ less its highest diffuse shell for the heavier p block, with core potentials from Cu on. The d block's outer cores and the heavier p block's d shells are correlated, and other cores are frozen. On 14 small reactions of ours, the local approximation was 0.014 eV (0.6% of their mean size) from canonical CCSD(T) on average, and at most 0.04 eV (3%), and bound every complex a little too weakly.", "charges_and_bond_orders": "Charges, Wiberg's bond orders (both in intrinsic atomic orbitals) and frontier levels are ωB97M-V's in SMD. Atoms are numbered by their lines in that point's own structure, and angles are in degrees.", "free_energies": "A free energy adds to each method's energy the zero-point and thermal terms of a rigid rotor and harmonic oscillator, with Grimme's free-rotor entropy for soft modes, at 1 mol/L. Each state is the lowest arrangement that was found for it, with no symmetry number or entropy of conformers, so values are for one bond. Changes of conformer and of hydrogen bonds, the moves of protons away from an intermediate's centre or within the reactants' and products' complexes, and a metal's uptake of water are all taken to be fast.", "barriers_and_rates": "The barrier is the largest rise in free energy along the path, from the separate reactants, their complex, or any intermediate that is reached before that rise's top. B3LYP-D4, with estimated thermal terms, judges which minima off the path are so reached. But where such a minimum seemed deep enough to raise the barrier, and its way in lay within about 30 kJ/mol of that top, ωB97M-V at 25 °C settles it for all methods. Every method's barrier is along the path that is lowest by ωB97M-V, which needn't be its own lowest. Rates are Eyring's, with no tunnelling or recrossing. The continuum is that of pure water at 25 °C at every temperature, which is a rough stand-in for a hot or concentrated bath, and its own entropy is counted in the energy. Bringing molecules together costs a gas's entropy here, so a barrier from the separate reactants probably grows too fast with temperature, by roughly 15 kJ/mol in 100 K, and these rates give no reliable activation energy."}, "known_errors": "These calculations missed their check against measurements, in every method. On 31 measured rates of molecules in water, ωB97M-V's barriers are 13 kJ/mol (17%) off on average, which is over a hundredfold in rate. It orders 49 of 53 clearly different pairs of molecules' rates rightly, but its differences are about as far off as the measured ones are large. Against 19 etch rates of Si, Ge and their compounds, each taken as one site's barrier, it's 27 kJ/mol (30%) off, and orders only 16 of 21 clear pairs rightly, so it doesn't predict selectivities. Its 22 activation energies are 30 kJ/mol (51%) too low on average. No molecule tested an oxidation, fluoride's attack on Si, or any bond of Si or Ge but Si–O, and nothing tested HfO₂, ZrO₂, a low-k film or any III–V compound but AlN. In our own tests, three new searches in place of the one, with an earlier and less thorough way of following them up, moved 102 barriers by 4 kJ/mol (6%) on average, 13 of them by over 10, and by at most 26. Converging and vibrating the structures again in a triple-zeta basis on every atom moved 21 smaller cases' barriers by 1.2 kJ/mol (1.4%) on average, and by at most 4. The forces leave out the grid's response. Adding it, on a finer grid, moved 34 structures' free energies by 0.3 kJ/mol on average (0.4% of a typical barrier), and by at most 3.", "separate_reactants": {"about": "The zero of every level is the cluster alone at 1 mol/L, and the etchant together with its waters at 1 mol/L, each in the continuum.", "cluster": {"centre": "Si6", "centre's_charge": 2.04, "centre's_neighbours": [{"atoms": "Si6–C5", "group": "CH₂(Si), which leaves", "length_ang": 1.814, "bond_order": 0.82, "charge": -1.23}, {"atoms": "Si6–F7", "group": "F", "length_ang": 1.598, "bond_order": 0.65, "charge": -0.57, "hydrogen_bonds_accepted": 0, "angle_from_the_leaving_atom": 113}, {"atoms": "Si6–F8", "group": "F", "length_ang": 1.598, "bond_order": 0.66, "charge": -0.57, "hydrogen_bonds_accepted": 0, "angle_from_the_leaving_atom": 113}, {"atoms": "Si6–F9", "group": "F", "length_ang": 1.597, "bond_order": 0.66, "charge": -0.57, "hydrogen_bonds_accepted": 0, "angle_from_the_leaving_atom": 114}], "highest_filled_eV": -11.452, "lowest_empty_eV": 0.594}, "etchant_with_its_waters": {"molecules": "HF + 3 H₂O", "highest_filled_eV": -11.694}}, "mechanism": "associative: the centre takes a new group, and the bond breaks afterwards", "lowest_path_found": [{"point": "the reactants' complex", "molecules": "Si₂CH₅O₃F₃ + HF + 3 H₂O", "free_energy_at_25_C_kJ_per_mol": {"ωB97M-V": 21.9, "PBE0-D3(BJ)": 16.6, "r²SCAN-D4": 14.9, "LC-ωPBE-D3(BJ)": 21.5, "ωB97M-V in C-PCM": 23.4}, "energy_without_thermal_terms_by_ωB97M-V_kJ_per_mol": -35.9, "centre": "Si6", "centre's_charge": 2.04, "centre's_neighbours": [{"atoms": "Si6–C5", "group": "CH₂(Si), which leaves", "length_ang": 1.814, "bond_order": 0.82, "charge": -1.23}, {"atoms": "Si6–F7", "group": "F", "length_ang": 1.597, "bond_order": 0.66, "charge": -0.57, "hydrogen_bonds_accepted": 0, "angle_from_the_leaving_atom": 113}, {"atoms": "Si6–F8", "group": "F", "length_ang": 1.597, "bond_order": 0.66, "charge": -0.57, "hydrogen_bonds_accepted": 0, "angle_from_the_leaving_atom": 113}, {"atoms": "Si6–F9", "group": "F", "length_ang": 1.597, "bond_order": 0.65, "charge": -0.57, "hydrogen_bonds_accepted": 0, "angle_from_the_leaving_atom": 113}]}, {"point": "saddle 1", "what": "Between the two ends of its descents, Si6–F10 forms and H19 moves from F10 to O12.", "unstable_mode_per_cm": "233i", "that_mode_mostly_changes": ["Si6–F10", "F10–H19", "O12–H19"], "free_energy_at_25_C_kJ_per_mol": {"ωB97M-V": 32.8, "PBE0-D3(BJ)": 32.9, "r²SCAN-D4": 27.2, "LC-ωPBE-D3(BJ)": 35.1, "ωB97M-V in C-PCM": 38.3}, "energy_without_thermal_terms_by_ωB97M-V_kJ_per_mol": -26.5, "centre": "Si6", "centre's_charge": 1.98, "centre's_neighbours": [{"atoms": "Si6–C5", "group": "CH₂(Si), which leaves", "length_ang": 1.834, "bond_order": 0.81, "charge": -1.2}, {"atoms": "Si6–F7", "group": "F", "length_ang": 1.635, "bond_order": 0.59, "charge": -0.61, "hydrogen_bonds_accepted": 0, "angle_from_the_leaving_atom": 102}, {"atoms": "Si6–F8", "group": "F", "length_ang": 1.606, "bond_order": 0.64, "charge": -0.58, "hydrogen_bonds_accepted": 0, "angle_from_the_leaving_atom": 121}, {"atoms": "Si6–F9", "group": "F", "length_ang": 1.604, "bond_order": 0.65, "charge": -0.57, "hydrogen_bonds_accepted": 0, "angle_from_the_leaving_atom": 119}, {"atoms": "Si6–F10", "group": "F", "length_ang": 2.325, "bond_order": 0.17, "charge": -0.62, "hydrogen_bonds_accepted": 1, "angle_from_the_leaving_atom": 85}], "other_changing_bonds": [{"atoms": "F10–H19", "length_ang": 1.178, "bond_order": 0.37}, {"atoms": "O12–H19", "length_ang": 1.17, "bond_order": 0.46}]}, {"point": "intermediate 1", "what": "an adduct", "molecules": "Si₂CH₅O₃F₄⁻ + H₃O⁺ + 2 H₂O", "free_energy_at_25_C_kJ_per_mol": {"ωB97M-V": 13.4, "PBE0-D3(BJ)": 13.5, "r²SCAN-D4": 8.3, "LC-ωPBE-D3(BJ)": 14.0, "ωB97M-V in C-PCM": 23.0}, "energy_without_thermal_terms_by_ωB97M-V_kJ_per_mol": -56.5, "centre": "Si6", "centre's_charge": 1.96, "centre's_neighbours": [{"atoms": "Si6–C5", "group": "CH₂(Si), which leaves", "length_ang": 1.869, "bond_order": 0.74, "charge": -1.2}, {"atoms": "Si6–F7", "group": "F", "length_ang": 1.637, "bond_order": 0.61, "charge": -0.6, "hydrogen_bonds_accepted": 0, "angle_from_the_leaving_atom": 121}, {"atoms": "Si6–F8", "group": "F", "length_ang": 1.701, "bond_order": 0.51, "charge": -0.65, "hydrogen_bonds_accepted": 0, "angle_from_the_leaving_atom": 93}, {"atoms": "Si6–F9", "group": "F", "length_ang": 1.641, "bond_order": 0.6, "charge": -0.6, "hydrogen_bonds_accepted": 0, "angle_from_the_leaving_atom": 123}, {"atoms": "Si6–F10", "group": "F", "length_ang": 1.765, "bond_order": 0.45, "charge": -0.61, "hydrogen_bonds_accepted": 1, "angle_from_the_leaving_atom": 92}]}, {"point": "saddle 2", "what": "Between the two ends of its descents, Si6–O13 forms, Si6–C5 breaks and H24 moves from O13 to C5.", "unstable_mode_per_cm": "1190i", "that_mode_mostly_changes": ["O13–H24", "C5–H24"], "free_energy_at_25_C_kJ_per_mol": {"ωB97M-V": 134.4, "PBE0-D3(BJ)": 131.5, "r²SCAN-D4": 118.0, "LC-ωPBE-D3(BJ)": 135.3, "ωB97M-V in C-PCM": 143.3}, "energy_without_thermal_terms_by_ωB97M-V_kJ_per_mol": 78.5, "centre": "Si6", "centre's_charge": 2.03, "centre's_neighbours": [{"atoms": "Si6–C5", "group": "CH₃(Si), which leaves", "length_ang": 1.993, "bond_order": 0.5, "charge": -1.16}, {"atoms": "Si6–F7", "group": "F", "length_ang": 1.629, "bond_order": 0.61, "charge": -0.6, "hydrogen_bonds_accepted": 0, "angle_from_the_leaving_atom": 115}, {"atoms": "Si6–F8", "group": "F", "length_ang": 1.676, "bond_order": 0.53, "charge": -0.64, "hydrogen_bonds_accepted": 0, "angle_from_the_leaving_atom": 88}, {"atoms": "Si6–F9", "group": "F", "length_ang": 1.633, "bond_order": 0.61, "charge": -0.59, "hydrogen_bonds_accepted": 0, "angle_from_the_leaving_atom": 133}, {"atoms": "Si6–F10", "group": "F", "length_ang": 1.672, "bond_order": 0.54, "charge": -0.63, "hydrogen_bonds_accepted": 0, "angle_from_the_leaving_atom": 88}, {"atoms": "Si6–O13", "group": "OH₂", "length_ang": 2.993, "bond_order": 0, "charge": -0.68, "hydrogen_bonds_accepted": 1, "angle_from_the_leaving_atom": 60}], "other_changing_bonds": [{"atoms": "C5–H24", "length_ang": 1.346, "bond_order": 0.45}, {"atoms": "O13–H24", "length_ang": 1.307, "bond_order": 0.33}]}, {"point": "the products' complex", "molecules": "SiHOF₄⁻ + SiCH₆O₃ + H₃O⁺ + H₂O", "free_energy_at_25_C_kJ_per_mol": {"ωB97M-V": -76.9, "PBE0-D3(BJ)": -70.8, "r²SCAN-D4": -86.0, "LC-ωPBE-D3(BJ)": -70.4, "ωB97M-V in C-PCM": -71.4}, "energy_without_thermal_terms_by_ωB97M-V_kJ_per_mol": -148.7, "centre": "Si6", "centre's_charge": 2.06, "centre's_neighbours": [{"atoms": "Si6–C5", "group": "CH₃(Si), which leaves", "length_ang": 4.893, "bond_order": 0, "charge": -0.94}, {"atoms": "Si6–F7", "group": "F", "length_ang": 1.632, "bond_order": 0.6, "charge": -0.6, "hydrogen_bonds_accepted": 0}, {"atoms": "Si6–F8", "group": "F", "length_ang": 1.706, "bond_order": 0.49, "charge": -0.61, "hydrogen_bonds_accepted": 1}, {"atoms": "Si6–F9", "group": "F", "length_ang": 1.682, "bond_order": 0.54, "charge": -0.64, "hydrogen_bonds_accepted": 0}, {"atoms": "Si6–F10", "group": "F", "length_ang": 1.63, "bond_order": 0.6, "charge": -0.6, "hydrogen_bonds_accepted": 0}, {"atoms": "Si6–O13", "group": "OH", "length_ang": 1.674, "bond_order": 0.67, "charge": -0.86, "hydrogen_bonds_accepted": 1}]}], "barrier": {"at_25_C_kJ_per_mol": {"ωB97M-V": 134.4, "PBE0-D3(BJ)": 131.5, "r²SCAN-D4": 118.0, "LC-ωPBE-D3(BJ)": 135.3, "ωB97M-V in C-PCM": 143.3}, "range_over_the_methods_kJ_per_mol": 25.3, "that_range_as_percent_of_ωB97M-V's_barrier": 19, "by_ωB97M-V_it_runs": "from the separate reactants to saddle 2", "its_parts_by_ωB97M-V_kJ_per_mol": {"energy_in_a_vacuum": 159.3, "the_continuum": -80.8, "zero_point_energy": 1.6, "thermal_enthalpy": -0.8, "minus_T_times_entropy": 55.1}, "the_same_rise_by_the_structures'_B3LYP-D4_kJ_per_mol": 143.4}, "rates": [{"celsius": 25, "barrier_by_ωB97M-V_kJ_per_mol": 134.4, "log10_of_the_rate_per_second_with_1_mol_per_L_of_etchant": {"ωB97M-V": -10.8, "PBE0-D3(BJ)": -10.2, "r²SCAN-D4": -7.9, "LC-ωPBE-D3(BJ)": -10.9, "ωB97M-V in C-PCM": -12.3}, "log10_of_the_dilute_rate_constant_from_the_separate_reactants_by_ωB97M-V_L_per_mol_s": -10.8}, {"celsius": 80, "barrier_by_ωB97M-V_kJ_per_mol": 144.9, "log10_of_the_rate_per_second_with_1_mol_per_L_of_etchant": {"ωB97M-V": -8.6, "PBE0-D3(BJ)": -8.1, "r²SCAN-D4": -6.1, "LC-ωPBE-D3(BJ)": -8.7, "ωB97M-V in C-PCM": -9.9}}], "net_reaction": {"about": "That bond's reaction with the neutral reagent, between separate molecules in the continuum with no explicit water, each at 1 mol/L but for water, which is pure. Against eight measured equilibria, ωB97M-V's net reactions are 28 kJ/mol (109%) too favourable for the four in which HF replaces a borate's OH, and 6 (47%) off on average for the rest. Against the NBS tables (Wagman et al., J. Phys. Chem. Ref. Data 11, Suppl. 2, 1982), ωB97M-V in SMD hydrates a lone HF 14 kJ/mol (43%) too weakly, and a water 4 kJ/mol (16%) too strongly, which by itself makes the side with HF too high.", "smiles": "F + O[Si](O)(O)C[Si](F)(F)F >> C[Si](O)(O)O + F[Si](F)(F)F", "free_energy_at_25_C_kJ_per_mol": {"ωB97M-V": -95.5, "PBE0-D3(BJ)": -89.4, "r²SCAN-D4": -102.6, "LC-ωPBE-D3(BJ)": -86.9, "CCSD(T)": -101.4, "ωB97M-V in C-PCM": -99.5}, "energy_without_thermal_terms_by_ωB97M-V_kJ_per_mol": -86.3}, "other_saddles_or_held_points": {"about": "These are the structures' own B3LYP-D4 energies, with no thermal terms, above the reactants' complex. None is on the paths above.", "list": [{"between": ["the reactants' complex", "an adduct"], "is_a_saddle": true, "energy_kJ_per_mol": 53.0, "changing_bonds_ang": ["Si–F 2.44", "Si–O 2.02", "F–H 1.15", "O–H 1.19"]}, {"between": ["the products' complex", "an adduct"], "is_a_saddle": true, "energy_kJ_per_mol": 136.1, "changing_bonds_ang": ["C–Si 2.25", "C–H 1.38", "O–H 1.28"]}]}, "starts_in_the_search": 8177, "series": ["SiF₃ bound to a bridging C, in which what changes is the group that leaves", "SiF₃–CH₂Si(OH)₃ with each etchant"], "structures_ang": {"the separate cluster": ["O 1.701 0.950 0.247", "Si 0.102 0.918 0.600", "O -0.606 2.399 0.571", "O -0.046 0.372 2.138", "C -0.669 -0.225 -0.651", "Si 0.115 -1.838 -0.925", "F 0.416 -2.635 0.427", "F -0.776 -2.829 -1.806", "F 1.514 -1.746 -1.689", "H 2.300 1.510 0.765", "H -0.716 2.857 -0.277", "H -0.913 0.385 2.571", "H -0.707 0.291 -1.627", "H -1.715 -0.408 -0.345"], "the reactants' complex": ["O 2.696 -0.656 -0.845", "Si 1.129 -0.171 -0.815", "O 0.241 -1.554 -0.667", "O 0.765 0.764 0.470", "C 0.680 0.765 -2.361", "Si -0.980 1.489 -2.483", "F -1.181 2.759 -1.537", "F -1.342 1.998 -3.953", "F -2.147 0.472 -2.092", "F -0.421 -2.065 3.263", "O 1.422 -0.085 2.886", "O -1.890 1.046 1.408", "O -1.691 -1.645 1.286", "H 3.394 -0.003 -1.007", "H -1.047 -1.714 0.540", "H -0.994 -1.899 2.396", "H 1.406 1.586 -2.501", "H 0.806 0.077 -3.217", "H -1.910 -0.675 1.322", "H 0.821 -0.836 3.089", "H 2.316 -0.458 2.922", "H -2.481 1.496 0.785", "H -0.991 1.138 1.027", "H 0.352 -2.281 -1.298", "H 1.048 0.452 1.383"], "saddle 1": ["O -0.663 -3.077 -1.145", "Si -0.062 -1.610 -0.710", "O 0.482 -1.907 0.798", "O 1.158 -1.132 -1.725", "C -1.325 -0.248 -0.837", "Si -2.389 0.048 0.628", "F -3.181 -1.374 0.776", "F -1.760 0.108 2.104", "F -3.667 1.007 0.492", "F -1.411 2.157 0.642", "O 1.904 1.533 -1.671", "O 0.937 2.155 0.699", "O 1.679 0.073 2.241", "H -1.104 -3.164 -2.003", "H 0.935 -1.197 1.314", "H 1.921 -1.720 -1.845", "H -2.018 -0.531 -1.651", "H -0.824 0.676 -1.149", "H -0.233 2.155 0.669", "H 1.658 0.587 -1.789", "H 1.465 2.004 -2.397", "H 1.235 1.413 1.292", "H 1.294 1.945 -0.220", "H 2.640 -0.023 2.344", "H 1.329 0.122 3.146"], "intermediate 1": ["O 1.665 -0.980 1.173", "Si 0.487 -1.584 0.183", "O 0.467 -3.228 0.163", "O 0.975 -1.167 -1.345", "C -1.098 -0.830 0.751", "Si -2.305 -0.282 -0.566", "F -3.908 -0.181 -0.248", "F -2.510 -1.862 -1.161", "F -1.848 0.209 -2.064", "F -2.177 1.409 -0.077", "O 1.332 1.473 -2.005", "O 1.454 1.649 1.965", "O 0.148 2.541 -0.030", "H 2.584 -1.260 1.038", "H 0.023 -3.703 0.881", "H 0.584 -1.631 -2.102", "H -1.616 -1.609 1.340", "H -0.865 -0.006 1.439", "H -0.771 2.145 -0.027", "H 2.280 1.678 -2.027", "H 1.271 0.503 -1.823", "H 1.568 0.687 1.775", "H 0.967 1.693 2.803", "H 0.647 2.139 -0.849", "H 0.643 2.199 0.813"], "saddle 2": ["O -2.109 0.841 0.255", "Si -0.724 1.313 0.965", "O -1.023 2.872 1.363", "O -0.340 0.525 2.337", "C 0.741 1.229 -0.252", "Si 1.317 0.817 -2.115", "F 1.500 2.124 -3.071", "F -0.304 0.668 -2.517", "F 1.643 -0.583 -2.890", "F 2.901 0.898 -1.585", "O 0.861 -1.950 2.280", "O -2.176 -1.660 -0.896", "O 0.431 -1.402 -0.313", "H -2.186 -0.045 -0.171", "H -0.398 3.333 1.942", "H 0.092 -0.361 2.350", "H 0.438 2.180 -0.738", "H 1.643 1.426 0.341", "H 0.625 -1.742 0.600", "H 0.390 -2.684 2.706", "H 1.779 -2.013 2.590", "H -2.406 -1.705 -1.838", "H -2.729 -2.328 -0.460", "H 0.538 -0.099 -0.342", "H -0.503 -1.655 -0.542"], "the products' complex": ["O -3.112 0.456 -1.389", "Si -1.856 0.595 -0.340", "O -0.522 1.261 -1.096", "O -1.364 -0.929 0.033", "C -2.409 1.616 1.082", "Si 2.065 -0.182 1.910", "F 0.824 0.834 2.208", "F 0.951 -1.325 1.309", "F 3.160 0.944 2.515", "F 2.476 -1.235 3.084", "O 0.021 -2.327 -1.991", "O 1.478 -0.245 -1.798", "O 2.819 -0.199 0.415", "H -3.000 -0.065 -2.199", "H -0.542 2.184 -1.393", "H 0.399 -3.157 -1.660", "H -2.678 2.632 0.750", "H -1.603 1.697 1.827", "H 2.047 -0.287 -0.955", "H -0.626 -2.041 -1.308", "H -3.290 1.166 1.566", "H -0.557 -1.043 0.585", "H 0.992 -1.151 -1.906", "H 3.590 0.384 0.339", "H 0.737 0.414 -1.586"]}, "run_times": ["search by a learned potential (OrbMol-v2) plus a model of solvation (25 atoms): 733 s on 32 vCPUs (AMD EPYC).", "convergence of saddles, with the descents to their ends, by B3LYP-D4 in C-PCM water, in PySCF, 4 runs (25 atoms): 514 to 976 s each on 8 vCPUs (AMD EPYC).", "relaxation of the lowest candidates by B3LYP-D4 in C-PCM water, in PySCF, 3 runs (25 atoms): 299 to 556 s each on 8 vCPUs (AMD EPYC).", "vibrations by B3LYP-D4 in C-PCM water, in PySCF, 6 runs (14 to 25 atoms): 194 to 1,058 s each on 16 vCPUs (AMD EPYC).", "def2-TZVPD single points in PySCF, in four functionals in SMD water, and in ωB97M-V also in C-PCM and a vacuum, 11 runs (2 to 25 atoms): 11 to 1,304 s each on 4 vCPUs (AMD EPYC, Intel Xeon).", "search by a learned potential (OrbMol-v2) plus a model of solvation, 3 runs (11 to 14 atoms): 84 to 238 s each on 16 vCPUs (AMD EPYC, Intel Xeon).", "relaxation of the lowest candidates by B3LYP-D4 in C-PCM water, in PySCF, 5 runs (2 to 14 atoms): 12 to 234 s each on 4 vCPUs (AMD EPYC, Intel Xeon).", "vibrations by B3LYP-D4 in C-PCM water, in PySCF, 4 runs (2 to 11 atoms): 7 to 157 s each on 4 vCPUs (AMD EPYC).", "search by a learned potential (OrbMol-v2) plus a model of solvation, 2 runs (2 to 5 atoms): 11 to 22 s each on 4 vCPUs (AMD EPYC, Intel Xeon)."]}